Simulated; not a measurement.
{"formula": "V2CTe2", "space_group": "R-3m", "property": "one free layer's structure and bands, and the energy to peel it off the crystal", "method": {"name": "r²SCAN+rVV10", "program": "dft", "known_error": "In our tests its exfoliation energies lay within the wide scatter of measurements for three crystals and 35% under the one measurement for a fourth, and of gapless layers only graphene has been compared, whose work function it put 0.3 eV too low."}, "notes": ["The layer's values leave out spin–orbit coupling.", "The shortest contact between the crystal's layers is Te–Te.", "The layer was relaxed with about 14 Å of vacuum between its images, keeping its symmetry, and wasn't tested for distortions or unstable vibrations. Its cell is converged to about 0.3% by its stress, with any steps made between relaxations in fixed cells.", "The space group and the ground state are the bulk crystal's, as are the sizes of the errors in the later notes, though their warnings about the method hold for the layer too."], "caution": "Some of these results are doubtful; see the notes after them.", "values": {"exfoliation_energy_meV_per_Å2": 23.0, "exfoliation_energy_meV_per_atom": 42, "exfoliation_energy_from_a_better_stacking_meV_per_Å2": 26.5, "layer_band_gap_eV": 0.0, "layer_states_at_fermi_level_per_eV_per_atom": 0.4, "layer_work_function_eV": 4.46, "layer_magnetic_order": "none", "layer_thickness_between_outermost_nuclei_Å": 5.88, "layer_strain_when_freed_percent": 0.0, "layer_spacing_in_the_crystal_Å": 9.74, "shortest_contact_between_layers_Å": 4.29}, "structure": {"free_layer": {"layer_group_in_its_standard_setting": "p-3m1", "cell": {"a": 3.247, "b": 3.247, "gamma": 120.0}, "columns": ["element", "x", "y", "height_Å"], "atoms": [["V", 0.6667, 0.3333, -0.989], ["V", 0.3333, 0.6667, 0.989], ["C", 0.0, 0.0, 0.0], ["Te", 0.3333, 0.6667, -2.939], ["Te", 0.6667, 0.3333, 2.939]], "relaxed_in": "r²SCAN+rVV10"}, "bulk_crystal": {"cell": {"a": 3.247, "c": 29.212}, "sites": [["V", "6c", 0, 0, 0.3672], ["C", "3a", 0, 0, 0], ["Te", "6c", 0, 0, 0.2327]], "relaxed_in": "r²SCAN+rVV10", "starting_structure": "a guess, made by putting other elements into a structure that a learned potential had relaxed, and scaling its cell"}}, "ground_state": {"method": "r²SCAN+rVV10", "program": "dft", "energy_above_hull_meV_per_atom": 156, "magnetic_order": "none"}, "notes_on_the_results": {"notes": ["By an estimate from runs of rigid layers, the crystal would gain 3.5 meV/Å² by sliding its layers to another stacking."]}, "run_times": {"this_property": ["r²SCAN+rVV10 single point, 7 runs (5 atoms): from 6 s (289 k-points, cell with vacuum) to 30 s (289 k-points, spin-polarised, cell with vacuum) on 4 vCPUs, summing to 2.1 min.", "r²SCAN+rVV10 single point (5 atoms, 2,023 k-points): 14 s on 16 vCPUs (AMD EPYC).", "r²SCAN+rVV10 relaxation in a fixed cell, 2 runs (5 atoms, 289 k-points, cell with vacuum): 5 s (3 steps) and 6 s (2 steps) on 16 vCPUs (Intel Xeon).", "r²SCAN+rVV10 single point with band energies (5 atoms, 289 k-points, bands at 172 k-points, cell with vacuum): 5 s on 16 vCPUs (AMD EPYC).", "Together these used 16 vCPU-minutes."]}}